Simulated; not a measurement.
{"formula": "AgVO3", "space_group": "P2_1/m", "property": "electric field gradients and quadrupole couplings", "method": {"name": "r²SCAN", "program": "dft", "known_error": "In our tests on 74 crystals, 83 quadrupole couplings of various elements lay typically 10% from the measured ones, and within 25% four times in five, though small ones can be far off."}, "notes": ["The gradients are for atoms at rest. Vzz is the tensor's principal value of largest size. A coupling is the size of eQVzz/h, for the isotope's tabulated quadrupole moment Q (Stone, IAEA, INDC(NDS)-0833, 2021). A site's number counts its element's sites in the structure's order.", "The remaining notes are on the crystal's structure and ground state.", "r²SCAN puts Cu's and Ag's filled d levels too high, so such a compound's gap is typically 0.8 to 1.5 eV too narrow, and can close."], "caution": "The crystal's structure or ground state is in some doubt; see the notes after the results.", "structure": {"cell": {"a": 5.675, "b": 5.189, "c": 5.692, "beta": 109.29}, "sites": [["Ag", "2e", 0.0707, 0.25, 0.2411], ["V", "2e", 0.4496, 0.25, 0.8898], ["O", "2e", 0.3752, 0.25, 0.5892], ["O", "4f", 0.282, 0.508, 0.9783]], "relaxed_in": "r²SCAN", "starting_structure": "a calculated one from the Alexandria database"}, "values": {"sites": {"Ag": {"Vzz_1e21_V_per_m2": -8.88, "asymmetry": 0.25}, "V": {"Vzz_1e21_V_per_m2": 1.38, "asymmetry": 0.78, "Vzz_axis": "at 66° to its shortest bond (to O)", "isotope": "51V", "quadrupole_coupling_size_MHz": 1.73, "highest_NQR_line_MHz": 0.348}, "O1": {"Vzz_1e21_V_per_m2": 2.69, "asymmetry": 0.39, "isotope": "17O", "quadrupole_coupling_size_MHz": 1.67, "highest_NQR_line_MHz": 0.486}, "O2": {"Vzz_1e21_V_per_m2": -3.81, "asymmetry": 0.49, "isotope": "17O", "quadrupole_coupling_size_MHz": 2.36, "highest_NQR_line_MHz": 0.678}}}, "ground_state": {"method": "r²SCAN", "program": "dft", "energy_above_hull_meV_per_atom": 58, "magnetic_order": "none"}, "notes_on_the_results": {"notes": ["By Löwdin's projections, V's d orbitals hold 3.23 electrons, and dxy + dx²−y² − (dxz + dyz)/2 − dz² is +0.10, with z along the axis of Vzz. These counts move charge from anions to cations, so they compare only between sites with like neighbours, and to about 0.03 electron. A positive imbalance makes Vzz more positive, but uneven p orbitals, which aren't counted, often outweigh it.", "The remaining notes are on the crystal's structure and ground state.", "The crystal's relaxation moved far from the starting structure.", "The crystal lies 58 meV per atom above another structure of this formula, one from the Materials Project in space group Cm."]}, "run_times": {"this_property": ["r²SCAN single point with electric field gradients (10 atoms, 252 k-points): 14 s on 4 vCPUs (AMD EPYC).", "r²SCAN single point (10 atoms, 252 k-points): 19 s on 4 vCPUs (AMD EPYC).", "Together these used 2.2 vCPU-minutes."]}}